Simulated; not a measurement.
{"formula": "Tl2Ni3Se4", "space_group": "Fmmm", "property": "refractive index and optical absorption", "method": {"name": "r²SCAN by independent particles, moved to HSE06's gap, without excitons, local fields, phonons or spin–orbit coupling", "program": "dft"}, "notes": ["The onsets share the error of HSE06's gap. In our tests on eight compounds of Cr, Fe, Co or Ni without moments, HSE06's gap was always wider than the measured one, by 0.5 to 2.3 eV, about as much as it lay above plain r²SCAN's.", "Coordinates of k are in the reciprocal axes of the conventional cell."], "caution": "Some of these results are doubtful; see the notes after them.", "structure": {"cell": {"a": 6.02, "b": 10.559, "c": 12.845}, "sites": [["Tl", "8i", 0, 0, 0.3594], ["Ni", "4a", 0, 0, 0], ["Ni", "8e", 0.25, 0.25, 0], ["Se", "16m", 0, 0.1649, 0.1193]], "relaxed_in": "r²SCAN", "starting_structure": "a calculated one from the Alexandria database"}, "values": {"refractive_index_at_long_wavelengths": 3.38, "electronic_permittivity": 11.4, "refractive_index_at_589_nm": 4.29, "refractive_index_at_589_nm_by_polarisation": {"along a": 4.21, "along b": 4.53, "along c": 4.16}, "birefringence_at_long_wavelengths": 0.066, "birefringence_at_589_nm": 0.367, "abbe_number": null, "onset_of_direct_absorption_at_1_per_μm_eV": 1.53, "onset_above_band_gap_eV": 0.6, "onset_of_direct_absorption_at_10_per_μm_eV": 1.7, "direct_absorption_at_589_nm_per_μm": 27, "efficiency_of_an_ideal_solar_cell_0.5_μm_thick_by_direct_absorption_percent": 19.9}, "ground_state": {"method": "r²SCAN", "program": "dft", "energy_above_hull_meV_per_atom": 9, "magnetic_order": "none"}, "notes_on_the_results": {"notes": ["The shift to HSE06's gap, of 0.67 eV, is probably set by d or f levels. It would then be false for the other transitions, and this spectrum far from the real one.", "Every transition is moved up by 0.67 eV, which makes the least direct gap 0.99 eV, as in HSE06. The band gap in HSE06 is 0.93 eV, and without phonons nothing is absorbed between the two.", "The transition across r²SCAN's least direct gap, at a point near k = (0.34, 1, 0.42), is forbidden or nearly so: its Kane energy 2|p|²/m is under 0.01 eV. The first transition at that point whose mean Kane energy is 1 eV or more lies 2.71 eV higher.", "Direct absorption that is under 1 per μm, but can still matter in a thick piece, begins at the least direct gap of 0.99 eV.", "Some polarisation reaches 1 per μm at 1.42 eV, and at 1.57 eV all of them do, a spread of 0.15 eV. By axis, it is first reached at 1.57 eV along a, 1.56 eV along b and 1.42 eV along c.", "Up to 8 eV, the mean ε₂, smoothed by 0.1 eV, has peaks of 12 at 2.2 eV, 14 at 3.1 eV, 10 at 4.2 eV and 7.4 at 5.9 eV.", "Light of 589 nm lies above the direct gap, so the index there is the real part of a complex one, which we haven't tested and which can change fast with the wavelength. The mean index doesn't rise from 656 nm to 486, where it is 4.15 and 3.53, so it has no Abbe number.", "Sunlight (AM1.5G) offers 51.8 mA/cm² above the band gap of 0.93 eV, of which a film 500 nm thick on a mirror, with no reflection at its front, absorbs 34.3 by direct transitions. With only the radiative loss of a perfect absorber with that gap, a film's efficiency would be 19.9%. That is as uncertain as the absorption near the edge.", "The shift exceeds the gap that it corrects, so the strength of the absorption near the edge is uncertain. If p, d or f levels of Tl form a band edge, spin–orbit coupling mixes them, which can brighten a weak or forbidden transition, though not one that parity forbids, and can shrink the spread between polarisations.", "Spin–orbit coupling, which is left out, narrows the least direct gap by 0.08 eV, and may move the onsets by as much.", "The remaining notes are on the crystal's structure and ground state.", "Without spin–orbit coupling, a narrow gap in r²SCAN of a compound of Sb, Te, Hg or Tl can be too wide as well as too narrow."], "on_the_method": {"known_error": "In our test on pyrite, in which so large a shift was set by d levels, this method put the edge of absorption over 1 eV too high."}}, "run_times": {"this_property": ["HSE06 single point with band energies, 2 runs (9 atoms, 5×5×5 k-mesh): 25 s (bands at 8 k-points) and 34 s (bands at 16 k-points) on 16 vCPUs (AMD EPYC).", "HSE06 single point (9 atoms, 5×5×5 k-mesh): 16 s on 16 vCPUs (AMD EPYC).", "r²SCAN single point with independent-particle optics (9 atoms, 6×6×6 k-mesh, 126 bands, k·p interpolation between the k-points): 1.9 min on 4 vCPUs (Intel Xeon).", "r²SCAN single point with independent-particle optics (9 atoms, 6×6×6 k-mesh, 1 k-point for the optics, 27 empty bands): 33 s on 4 vCPUs (Intel Xeon).", "Together these used 30 vCPU-minutes."]}}